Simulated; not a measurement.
{"molecule": "GeHBr", "what": "The cross section and rate for the ionisation of bromogermylene by electrons, with its polarisability, in the gas", "formula": "HBrGe", "about": "Each species is calculated as one molecule in vacuum, in its lowest form found. Molecules are chosen to fill series, and some have never been made.", "series": ["The ions of MHBr, in the gas", "The ions of GeBrX, in the gas", "The ions of GeHX, in the gas", "The ions of GeHₙBr, in the gas", "The ions of GeH₂₋ₙBrₙ, in the gas", "The ions of GeHBrₙ, in the gas"], "method": {"structure": "The lowest form found of the neutral, a singlet, from starts that the learned potential OrbMol-v2 proposed. It was relaxed in ωB97X-D3(BJ), in PySCF.", "cross_section": "The binary-encounter-Bethe (BEB) model of Kim and Rudd (Phys. Rev. A 50, 3954), a formula with no fitted constant, on the binding and kinetic energies of Hartree–Fock orbitals from PySCF 2.15.1. Those are in def2-TZVP. The level with the largest share (95%) of the orbital that ωB97X-D3(BJ)'s ion lacks is moved to ωB97M-V's vertical ionisation energy, as is any that lies above that, and the others keep Hartree–Fock's energies, which are often too deep. The rates depend strongly on those levels, so they're rougher than the peak. It's the total over all the ions that a collision gives, but leaves out excitation followed by autoionisation. Orbitals of like energies are listed together. Atoms beyond Ne have that basis uncontracted, and SBKJC core potentials, after Huo and Kim (Chem. Phys. Lett. 319, 576). Ionisation from those cores is left out.", "on_G₀W₀'s_levels": "The same sum, on ωB97X-D3(BJ)'s orbitals in that basis, with their binding energies from PySCF's G₀W₀ (density-fitted, by analytic continuation), and with no level moved. Each estimates a band of the photoelectron spectrum, without spin–orbit coupling, though beyond about 20 eV a real band often breaks up into satellites. Levels that DFT puts deeper than 40 eV only keep DFT's energies, and are marked so. A level's make-up is Löwdin's, in the free atoms' orbitals.", "dipole_and_polarisability": "ωB97M-V without its VV10 term, in PySCF, with all electrons in x2c-TZVPPall and diffuse functions. The polarisability is the electronic part alone, from the dipole in small static fields."}, "checks_against_measurements": ["On 13 measured peak cross sections of main-group molecules (etchants, CO2 and halides of Si, Ga, Ge and Sn), BEB on Hartree–Fock's levels is off by a mean of 1.54 Å² (20.6%), and it misses the limits that were set beforehand (20% in values, 50% in their differences, and 85% of those with the right sign). Its mean signed error is -9.8%, and its largest is 3.71 Å². Its differences between related molecules are 38% off, and 10 of the 11 that are clearly not zero have the right sign. On those 13, BEB on G₀W₀'s levels is off by 22.7%, and misses the limits too. On 7 more (alcohols, oxides of nitrogen and C2H2), which are too few to judge, the two are off by 12.5% and 20.6%, or 16.1% and 19.5% with a rough value for SiMe4.", "The rates, and the cross sections away from the peak, aren't checked.", "On 240 measured photoelectron bands up to 20 eV, of 50 small closed-shell molecules with no metal (matched in order), G₀W₀ is off by a mean of 0.24 eV (1.6%) and at most 1.0 eV, which passes the limit of 3% that was set beforehand. On 58 measured first bands of closed shells, many with heavy atoms, G₀W₀ is off by a mean of 0.15 eV (1.3%) and at most 0.5 eV, which passes the limit of 3% that was set beforehand. Radicals' aren't checked.", "On 16 measured polarisabilities (of hydrides, halides, three metallocenes and OsO4), ωB97M-V is off by a mean of 0.31 Å³ (3.6%), which passes the limit of 6% that was set beforehand, as do its trends. It had no case like this one, so this counts as unchecked."], "vertical_ionisation_energy_eV": {"ωB97M-V": 9.45, "PBE0-D3(BJ)": 9.32, "r²SCAN-D4": 9.26, "B2GP-PLYP-D3(BJ)": 9.37, "CCSD(T)": 9.5}, "Hartree–Fock_orbitals_[binding_eV,kinetic_eV,electrons]": [[9.5, 14.8, 2, "moved to the ionisation energy"], [11.4, 16.6, 4], [12.8, 15.2, 2], [18.4, 10.4, 2], [27.8, 12.6, 2]], "BEB_cross_section_Å²": {"10 eV": 0.123, "12 eV": 0.725, "15 eV": 2.33, "20 eV": 4.5, "30 eV": 6.98, "50 eV": 8.38, "70 eV": 8.27, "100 eV": 7.57, "200 eV": 5.5, "500 eV": 3.01, "1000 eV": 1.77}, "its_peak": {"eV": 56, "Å²": 8.42}, "BEB_rate_coefficient_for_Maxwellian_electrons_m³_per_s": {"kT = 2 eV": {"value": 3.9e-16, "with_the_methods'_highest_and_lowest_ionisation_energies": [3.8e-16, 4.2e-16]}, "kT = 3 eV": {"value": 2.9e-15, "with_the_methods'_highest_and_lowest_ionisation_energies": [2.8e-15, 3e-15]}, "kT = 5 eV": {"value": 1.7e-14, "with_the_methods'_highest_and_lowest_ionisation_energies": [1.6e-14, 1.7e-14]}, "kT = 10 eV": {"value": 7.3e-14, "with_the_methods'_highest_and_lowest_ionisation_energies": [7.3e-14, 7.5e-14]}}, "on_G₀W₀'s_levels": {"G₀W₀_levels_[binding_eV,kinetic_eV,electrons,make-up]": [[9.5, 15.5, 2, "34% Br 4p, 33% Ge 4p"], [11.1, 16.5, 4, "84% Br 4p"], [12.3, 15.3, 2, "50% Br 4p, 26% Ge 4p"], [17.2, 10.5, 2, "58% Ge 4s"], [24.1, 12.7, 2, "86% Br 4s"]], "BEB_cross_section_Å²": {"10 eV": 0.112, "12 eV": 0.821, "15 eV": 2.55, "20 eV": 4.86, "30 eV": 7.5, "50 eV": 8.91, "70 eV": 8.76, "100 eV": 7.99, "200 eV": 5.78, "500 eV": 3.15, "1000 eV": 1.85}, "its_peak": {"eV": 55, "Å²": 8.94}, "BEB_rate_coefficient_for_Maxwellian_electrons_m³_per_s": {"kT = 2 eV": 4.2e-16, "kT = 3 eV": 3.1e-15, "kT = 5 eV": 1.8e-14, "kT = 10 eV": 7.9e-14}, "agreement": "Its first level, at 9.48 eV, is within 1% of ωB97M-V's vertical ionisation energy without its spin–orbit shift. Its peak is 6% above that on Hartree–Fock's levels, and its rate at kT = 3 eV is 9% above theirs."}, "in_ωB97M-V": {"dipole_moment_D": 1.92, "mean_polarisability_Å³": 8.48}, "atoms_in_ωB97X-D3(BJ)_Å": "Ge 0.000 0.000 0.000; H -1.397 -0.745 0.135; Br 0.890 -1.621 -1.410", "run_times": ["ωB97X-D3(BJ) relaxations of a neutral species, with its vibrations, and its single points in four functionals and with spin–orbit coupling, and its ions at that structure, its Hartree–Fock orbitals and its dipole in small fields, in PySCF (3 atoms): 142 s on 4 vCPUs (AMD EPYC).", "ωB97X-D3(BJ) single points of a neutral and its cation, with the neutral's Hartree–Fock orbitals and G0W0 levels, in PySCF (3 atoms): 27 s on 4 vCPUs (Intel Xeon)."]}